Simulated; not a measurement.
{"formula": "Sr2CuInO3S", "space_group": "P4/nmm", "property": "vacancy", "of": {"defect": "Sr vacancy", "charge": 0}, "method": {"name": "r²SCAN supercell, relaxed in a fixed cell", "program": "dft", "known_error": "In 25 pure metals the vacancy's energy was 0.3 eV from the measured one on average and up to 1.1 eV off, and five vacancies other than O's in compounds with a gap were 0.2 to 1.1 eV too low; no alloy or metallic compound was checked, and of magnetic compounds only two oxides, whose O vacancies were 0.3 and 0.9 eV too high."}, "notes": ["Only the neutral defect was calculated, though in a crystal with a gap a charged one may cost less.", "An element's sites are numbered in the order in which the structure lists them.", "The remaining notes are on the crystal's structure and ground state.", "r²SCAN puts Cu's and Ag's filled d levels too high, so such a compound's gap is typically 0.8 to 1.5 eV too narrow, and can close."], "values": {"formation_energy_with_its_atom_put_in_its_element_eV": null, "element_as": null, "change_of_net_moment_muB": null}, "structure": {"origin_choice": 2, "cell": {"a": 4.09, "c": 15.518}, "sites": [["Sr", "2c", 0.25, 0.25, 0.1767], ["Sr", "2c", 0.25, 0.25, 0.4132], ["Cu", "2a", 0.75, 0.25, 0], ["In", "2c", 0.25, 0.25, 0.6998], ["O", "2c", 0.25, 0.25, 0.5651], ["O", "4f", 0.75, 0.25, 0.276], ["S", "2c", 0.25, 0.25, 0.9158]], "relaxed_in": "r²SCAN", "starting_structure": "a calculated one from the Materials Cloud three-dimensional crystals database, as copied in the data set Massive Atomic Diversity"}, "ground_state": {"method": "r²SCAN", "program": "dft", "energy_above_hull_meV_per_atom": 68, "magnetic_order": "none"}, "notes_on_the_results": {"notes": ["Its energy isn't settled. The crystal itself has a lower form, into which the defect lets it relax. With the atom put back, the supercell of 128 atoms relaxes to 2 meV per atom under the crystal, or 0.32 eV in all. There O has moved furthest, by 0.35 Å, and to within 0.1 Å the space group is Pba2. In a supercell of 128 atoms that repeats every 11.6 Å, the calculation gave 4.39 eV for the vacancy on Sr2, against fcc Sr (space group Fm-3m, ferromagnetic in r²SCAN, unlike the real metal; the moments lower that metal by about 8 meV per Sr atom). That is after 0.90 eV was taken off, by an estimate, for electrons or holes that crowd the bands. The vacancy is set against the supercell relaxed without it, which lies 0.32 eV under the undistorted crystal. A lone vacancy's energy in this crystal may be very different, so nothing here counts as a value. A learned potential (PET-OMat) finds the crystal itself ready to distort, as DFT does, so DFT started from the undistorted crystal. There was no general search for other minima, and one may be lower. Six further starting structures for DFT had a new bond between two of the vacancy's anions. One of those gave the lowest form, though those anions moved apart again. Its lead over the other forms may include the crystal's own gain."]}, "run_times": {"this_property": ["The learned potential PET-OMat, relaxations of a supercell with a vacancy (127 atoms, 2 defect positions): 72 s on 16 vCPUs (AMD EPYC).", "r²SCAN relaxation in a fixed cell, 9 runs (4 k-points): from 30 s (127 atoms, 7 steps) to 3.9 min (127 atoms, 12 steps) on 16 vCPUs, summing to 19 min.", "r²SCAN single point, 19 runs: from 26 s to 3.1 min (both of those: 127 atoms, 4 k-points, spin-polarised) on 16 vCPUs, summing to 27 min.", "r²SCAN single point, 2 runs (16 atoms): 9 s (32 k-points) and 17 s (64 k-points) on 4 vCPUs (Intel Xeon).", "Together these used 13 vCPU-hours.", "Its runs, timed or not, include those on the perfect crystal, but not any shared ones behind its element's energy."]}}